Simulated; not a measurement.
{"formula": "CsKMoBr6", "space_group": "P312", "property": "relaxed structure and formation energy", "method": {"name": "r²SCAN+U+rVV10 (U = 2.7 eV on Mo)", "program": "dft", "known_error": "On oxides and halides with a U in our tests, it missed measured formation enthalpies by 0.03 eV per atom and volumes by 2% on average. Its competing phases and elements may have used any of our builds. Put on one zero, their energies agreed within 0.13 meV per atom in nine of ten, but about one magnetic run in fifty ended in another state."}, "notes": ["A learned potential took the relaxation's first steps, and DFT finished it. No distortion of lower symmetry was looked for, except any that an order of spins or orbitals brings, so the crystal may be unstable against one.", "The hull is built from a list of measured and predicted phases of these elements, in the same method. Most of those were relaxed by a learned potential and then loosely by DFT, which in a few left the potential's cell as it was.", "The energies of the metals with a U, and of O₂, F₂ and Cl₂, each have a shift that is fitted to measured formation enthalpies.", "The formation energy is relative to bcc Cs, bcc K, Mo's fitted energy and solid Br₂.", "Our list of phases has no other structure of this formula, so none was compared.", "Its gap is called direct or indirect in the zone of the magnetic cell, which is twice as large as the crystal's primitive cell and folds its bands.", "r²SCAN+U+rVV10 can choose the wrong magnetic order, or give one to a crystal that really has none."], "caution": "Some of these results are doubtful; see the notes after them.", "structure": {"cell": {"a": 7.86, "c": 6.81}, "sites": [["Cs", "1a", 0, 0, 0], ["K", "1d", "1/3", "2/3", 0.5], ["Mo", "1f", "2/3", "1/3", 0.5], ["Br", "6l", 0.4061, 0.0647, 0.7192]], "relaxed_in": "r²SCAN+U+rVV10 (U = 2.7 eV on Mo)", "before_relaxation": {"source": "a calculated one from the Alexandria database", "space_group": "P312", "cell": {"a": 7.946, "c": 7.257}, "sites": [["Cs", "1a", 0, 0, 0], ["K", "1d", "1/3", "2/3", 0.5], ["Mo", "1f", "2/3", "1/3", 0.5], ["Br", "6l", 0.4072, 0.0685, 0.7064]]}}, "values": {"formation_energy_eV_per_atom": -1.222, "energy_above_hull_meV_per_atom": 123, "band_gap_eV": 1.1, "gap_is_direct": false, "least_direct_gap_eV": 1.18, "density_g_per_cm3": 3.41, "volume_Å3_per_atom": 40.48, "magnetic_order": "antiferromagnetic", "kind_of_order_is_decided_in_this_method": false, "net_moment_μB_per_formula_unit": 0.0, "dimensions_of_bonding": 3, "is_polar": false, "nearest_neighbours_Å": {"Mo–Br": 2.56, "K–Br": 3.25, "Cs–Br": 3.53}, "neighbours": {"Cs": "6 Br at 3.53 Å [CsBr₆ octahedron, angles 77 to 98°]", "K": "6 Br at 3.25 Å", "Mo": "6 Br at 2.56 Å [MoBr₆ octahedron]", "Br": "1 Mo at 2.56 Å, 1 K at 3.25 Å and 1 Cs at 3.53 Å"}, "lowest_mixture_of_other_formulas": [{"formula": "Cs3Mo2Br9", "space_group": "P6_3/mmc", "share_of_atoms": 0.518, "formation_energy_eV_per_atom": -1.465, "structure_is_from": "the Materials Project"}, {"formula": "K2MoBr6", "space_group": "P4/mnc", "share_of_atoms": 0.333, "formation_energy_eV_per_atom": -1.295, "structure_is_from": "our own calculations"}, {"formula": "KBr3", "space_group": "Pnma", "share_of_atoms": 0.148, "formation_energy_eV_per_atom": -1.036, "structure_is_by_analogy": true}], "energy_above_that_mixture_meV_per_atom": 123}, "notes_on_the_results": {"notes": ["The lowest orders that were compared lie within 1 meV per magnetic atom of each other, so in this method the crystal would order only below about 10 K, if at all, unless other pairs of spins couple more strongly.", "The magnetic order is undecided, since the lowest states are too close to rank with confidence.", "The gap depends on the order: in r²SCAN+U+rVV10 and on the same k-points, another state, with a net moment of 2.0 μB per formula unit, has a gap that is 0.20 eV narrower.", "Occupations of the d shells' natural orbitals, out of 1 for each spin, with U = 2.7 eV on Mo: Mo, majority 0.99 × 2, 0.47 × 2, 0.33 and minority 0.39 × 2, 0.18, 0.14 × 2.", "The electrons with a U may settle in several states, and this is the lowest that a search found in this cell.", "The gap in r²SCAN+U+rVV10 may be too narrow, but a U on Mo or W can also open a gap in a crystal that is really a metal."]}, "run_times": {"relaxation_and_ground_state": ["The learned potential PET-MAD, first guess at the structure, which DFT may not use (9 atoms): 13 s on 4 vCPUs (AMD EPYC).", "r²SCAN+U+rVV10 single point, 6 runs (spin-polarised): from 16 s (9 atoms, 36 k-points) to 54 s (9 atoms, 96 k-points, light settings) on 4 vCPUs (Intel Xeon), summing to 2.6 min.", "r²SCAN+U+rVV10 single point, 4 runs (spin-polarised): from 6 s (18 atoms, 48 k-points, light settings) to 22 s (18 atoms, 40 k-points, light settings) on 16 vCPUs, summing to 57 s.", "r²SCAN+U+rVV10 search for the lowest filling of the orbitals, 2 runs (2×2×2 k-mesh, spin-polarised, light settings): 35 s (18 atoms) and 2.2 min (9 atoms) on 4 vCPUs (Intel Xeon).", "r²SCAN+U+rVV10 relaxation, 4 runs (spin-polarised): from 6 s (9 atoms, 80 k-points, 2 steps) to 25 s (9 atoms, 36 k-points, 8 steps) on 16 vCPUs, summing to 59 s.", "r²SCAN+U+rVV10 single point (9 atoms, 80 k-points, light settings): 31 s on 4 vCPUs (Intel Xeon).", "r²SCAN+U+rVV10 single point with band energies, 3 runs (18 atoms, 75 k-points, spin-polarised): from 17 s (bands at 32 k-points) to 66 s (bands at 31 k-points) on 16 vCPUs, summing to 1.8 min.", "Together these used 84 vCPU-minutes."]}}